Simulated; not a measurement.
{"formula": "Ba2MgPt3Ga4", "space_group": "P-4m2", "property": "relaxed structure and formation energy", "method": {"name": "r²SCAN", "program": "our DFT code", "known_error": "On alloys and other crystals with few anions or none in our tests, it missed measured formation enthalpies by 0.05 eV per atom and volumes by 1.5% on average. Its competing phases and elements may have used any of our builds. Put on one zero, their energies agreed within 0.13 meV per atom in nine of ten, but about one magnetic run in fifty ended in another state."}, "notes": ["A learned potential took the relaxation's first steps, and DFT finished it. No distortion of lower symmetry was looked for, except any that an order of spins or orbitals brings, so the crystal may be unstable against one.", "The values with spin–orbit coupling rest on a further run, with no atom moved. All the others leave it out. In our tests on six compounds, our DFT code and VASP differed by 0.01 eV per atom on average in the coupling's effect on the formation energy.", "The hull is built from a list of measured and predicted phases of these elements, in the same method. Most of those were relaxed by a learned potential and then loosely by DFT, which in a few left the potential's cell as it was.", "In our tests the cohesive energies of 22 transition metals missed by 0.4 eV per atom on average, and a compound carries its elements' errors in proportion.", "The states at the Fermi level are averaged over about 0.1 eV.", "A label such as Pt1 counts that element's sites, in the structure's order.", "The formation energy is relative to bcc Ba, hcp Mg, fcc Pt and α-Ga.", "Our list of phases has no other structure of this formula, so none was compared."], "structure": {"cell": {"a": 4.494, "c": 10.792}, "sites": [["Ba", "2g", 0, 0.5, 0.2567], ["Mg", "1a", 0, 0, 0], ["Pt", "1b", 0.5, 0.5, 0], ["Pt", "2g", 0, 0.5, 0.6191], ["Ga", "1c", 0.5, 0.5, 0.5], ["Ga", "1d", 0, 0, 0.5], ["Ga", "2g", 0, 0.5, 0.8645]], "relaxed_in": "r²SCAN", "before_relaxation": {"source": "a calculated one from the Alexandria database", "space_group": "P-4m2", "cell": {"a": 4.483, "c": 11.127}, "sites": [["Ba", "2g", 0, 0.5, 0.2586], ["Mg", "1a", 0, 0, 0], ["Pt", "1b", 0.5, 0.5, 0], ["Pt", "2g", 0, 0.5, 0.62], ["Ga", "1c", 0.5, 0.5, 0.5], ["Ga", "1d", 0, 0, 0.5], ["Ga", "2g", 0, 0.5, 0.8623]]}}, "values": {"formation_energy_eV_per_atom": -0.734, "energy_above_hull_meV_per_atom": 105, "cohesive_energy_eV_per_atom": 4.15, "band_gap_eV": 0.0, "states_at_fermi_level_per_eV_per_atom": 0.62, "unenhanced_sommerfeld_coefficient_mJ_per_K2_per_mol_of_atoms": 1.46, "density_g_per_cm3": 8.86, "volume_Å3_per_atom": 21.79, "magnetic_order": "none", "formation_energy_with_spin_orbit_eV_per_atom": -0.717, "band_gap_with_spin_orbit_eV": 0.0, "states_at_fermi_level_with_spin_orbit_per_eV_per_atom": 0.62, "dimensions_of_bonding": 3, "is_polar": false, "nearest_neighbours_Å": {"Pt–Ga": 2.59, "Mg–Ga": 2.68, "Ba–Ga": 3.44}, "neighbours": {"Ba": "8 Ga (4 at 3.44 and 4 at 3.46 Å), 6 Pt (4 at 3.45 and 2 at 3.57 Å) and 2 Mg at 3.57 Å", "Mg": "4 Ga at 2.68 Å, 4 Pt at 3.18 Å and 4 Ba at 3.57 Å [distorted cuboctahedron]", "Pt1": "4 Ga at 2.68 Å, 4 Mg at 3.18 Å and 4 Ba at 3.57 Å [distorted cuboctahedron]", "Pt2": "5 Ga (4 at 2.59 and 1 at 2.65 Å) and 4 Ba at 3.45 Å", "Ga1 and Ga2": "4 Pt at 2.59 Å, 4 Ga at 3.18 Å and 4 Ba at 3.46 Å", "Ga3": "3 Pt (1 at 2.65 and 2 at 2.68 Å), 2 Mg at 2.68 Å and 4 Ba at 3.44 Å"}, "lowest_mixture_of_other_formulas": [{"formula": "BaMgPt2Ga2", "space_group": "P-3m1", "share_of_atoms": 0.6, "formation_energy_eV_per_atom": -0.87, "structure_is_from": "Alexandria"}, {"formula": "BaPtGa", "space_group": "P2_13", "share_of_atoms": 0.15, "formation_energy_eV_per_atom": -0.92, "structure_is_from": "OQMD"}, {"formula": "BaGa4", "space_group": "I4/mmm", "share_of_atoms": 0.125, "formation_energy_eV_per_atom": -0.509, "structure_is_from": "the Materials Project"}, {"formula": "BaPt2Ga2", "space_group": "P2_1/c", "share_of_atoms": 0.125, "formation_energy_eV_per_atom": -0.92, "structure_is_from": "the Materials Project"}], "energy_above_that_mixture_meV_per_atom": 105}, "notes_on_the_results": {"notes": ["No lower state came from starting with parallel spins."]}, "run_times": {"relaxation_and_ground_state": ["The learned potential PET-MAD, first guess at the structure, which DFT may not use (10 atoms): 12 s on 4 vCPUs (AMD EPYC).", "Our DFT code, r²SCAN single point, 5 runs (10 atoms): from 15 s (144 k-points, spin-polarised, light settings) to 43 s (75 k-points, spin-polarised) on 4 vCPUs (Intel Xeon), summing to 1.9 min.", "Our DFT code, r²SCAN relaxation, 2 runs (10 atoms, 5 steps): 19 s (196 k-points) and 23 s (384 k-points) on 16 vCPUs (Intel Xeon).", "Our DFT code, r²SCAN single point with band energies (10 atoms, 196 k-points, bands at 121 k-points): 20 s on 16 vCPUs (Intel Xeon).", "Our DFT code, r²SCAN single point with density of states (10 atoms, 147 k-points, 1,176-point k-mesh for the density of states): 22 s on 16 vCPUs (Intel Xeon).", "Our DFT code, r²SCAN+SOC single point with density of states (10 atoms, 147 k-points, 1,176-point k-mesh for the density of states): 1.7 min on 16 vCPUs (Intel Xeon).", "Together these used 58 vCPU-minutes."]}}